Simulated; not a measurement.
{"formula": "MoCr4Ir", "space_group": "F-43m", "property": "Bader charges", "method": {"name": "r²SCAN, with Bader's analysis of the density", "program": "our DFT code", "known_error": "In our tests on over 100 crystals, our DFT code's and VASP's mean charges of an element differed by 0.01 e in the median, and by about 0.3 e at most, in perchlorates, where our DFT code's match a calculation with all the electrons."}, "notes": ["A Bader charge is not an oxidation state: in a salt it's usually smaller, and in an alloy it also counts how the atoms share the space.", "Our own script averages the atoms' charges, and gives any maximum of the density on a bond between two like atoms of a non-metal or metalloid to those atoms.", "Electrons between the atoms, as in an electride, count as an atom's unless the density has a maximum there.", "The values leave out spin–orbit coupling.", "The remaining notes are on the crystal's structure and ground state.", "r²SCAN puts the magnetic metals Cr, Fe and Co too low in energy beside many of their compounds, so one that has been made can seem unstable, most of all where that element is among its competing phases."], "caution": "The crystal's structure or ground state is in some doubt; see the notes after the results.", "values": {"mean_charges_e": {"Mo": 0.36, "Cr": 0.25, "Ir": -1.36}, "mean_basin_volumes_Å3": {"Mo": 14.6, "Cr": 10.3, "Ir": 19.3}}, "structure": {"cell": {"a": 6.696}, "sites": [["Mo", "4a", 0, 0, 0], ["Cr", "16e", 0.6265, 0.6265, 0.6265], ["Ir", "4c", 0.25, 0.25, 0.25]], "relaxed_in": "r²SCAN", "starting_structure": "a calculated one from the Alexandria database"}, "ground_state": {"method": "r²SCAN", "program": "our DFT code", "energy_above_hull_meV_per_atom": 268, "magnetic_order": "antiferromagnetic", "kind_of_order_is_decided_in_this_method": false}, "notes_on_the_results": {"notes": ["The remaining notes are on the crystal's structure and ground state.", "The magnetic order is undecided, since the lowest states are too close to rank with confidence. DFT often gives a metal weak moments that the real one lacks, so this one's may not be real.", "In its magnetic order, a distortion strains the crystal by up to 0.5%, which is averaged out in the structure that is given."]}, "run_times": {"this_property": ["Our DFT code, r²SCAN single point with Bader charges (6 atoms, 11×11×11 k-mesh, spin-polarised): 63 s on 16 vCPUs (AMD EPYC)."]}}